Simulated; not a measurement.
{"material": "HfO2 with La on 12.5% of the cation sites and compensating vacancies on 3.12% of the O sites, as a (001) film at +2% biaxial strain", "series": ["HfO2 with 2n La on cation sites and n anion vacancies, in a cell of 32 formula units, as a (001) film at +2% strain: the number n changes", "Fluorite oxides with 4 La on cation sites and 2 anion vacancies, in a cell of 32 formula units, as a (001) film at +2% strain: the host changes", "HfO2 with 4 X on cation sites and 2 anion vacancies, in a cell of 32 formula units, as a (001) film at +2% strain: the element X changes", "HfO2 with 4 La on cation sites and 2 anion vacancies, in a cell of 32 formula units, as a (001) film: the strain changes"], "method": "Plane-wave PAW DFT in our DFT code, with static nuclei, in a neutral periodic cell of 32 formula units, Hf28La4O62. Structures were searched with the learned potential PET-MAD, which also proposed the steps, and relaxed on r²SCAN+rVV10's forces at the k-point (¼, ¼, ¼). Values in r²SCAN, PBEsol and LDA are each relaxed again in that functional, on its own lattice, and HSE06's are single points on the r²SCAN+rVV10 structures. Energies, gaps and charges are taken on four k-points that include Γ, after a search for lower electronic states, which also tries spin in the main method, and in the others if the gap is narrow. A gap is between the last filled and the first empty level there, a defect's included. The smooth cutoff is centred at 570 eV, or 510 eV in HSE06. The film is a bulk cell with no surfaces, whose plane is held at this strain from the same composition's stress-free polar phase (positive is tensile). It can stretch and shear out of that plane. The polar phase's long axis is a, its polar and spacer layers alternate along b, and its polar axis is c. Space groups are those of the pure oxides. Each phase was tested for a plateau by relaxing its atoms further, towards 0.001 eV/Å, and then its cell if they moved, and any fall of over 0.5 meV per formula unit was kept. The cations are in one fixed quasi-random arrangement. Coordinations are Hoppe's effective ones, with their weighted bond lengths. PET-MAD tried each compensating vacancy or guest anion on each site in turn, separately in each stress-free phase. With several such vacancies that reaches only a few of their arrangements, so a phase's lowest one may lie several to tens of meV per formula unit under the one that is given. The search for the tetragonal phase leans against forms in which Hf and Zr lose their eighth bond, and of two searches for a sevenfold phase, one that keeps it whole is preferred to one that half collapses. Each rival phase is clamped to the same plane, in the lowest of the orientations that fit it best. The polar phase has the film's named orientation, and is listed again in its own lowest one, which is the fair match for its rivals. Lattices are in the first one's axes. The orientations that are tried follow the pure phase's shape and symmetry, so with dopants or vacancies an untried one can lie lower. The other methods keep the main one's orientations, which needn't be their lowest, as the functionals differ in how far they favour a denser one. A phase that wasn't found may last in an orientation that fits less well. Two cells' levels are lined up by the mean electrostatic potential at their O atoms. There is no vibrational, surface or interface energy.", "known_errors": ["The checks against measurements give mean differences, for r²SCAN+rVV10 unless another method is named. Our marks were set beforehand. A value's is in brackets, and changes between compositions or stresses have to be within 50% of their size, with 80% going the right way.", "The polar phase's lattice constants, against measured ones of HfO2 with Ce, Y or Zr and of ZrO2: 0.6% off on 16 values (mark 1%). This met our marks.", "The HSE06 gap, against a film of Hf0.5Zr0.5O2: 6% too high on 1 value (mark 10%). This met our marks.", "The tetragonal phase's energy over the monoclinic's at 0 K, against the heats of that change in hot HfO2 and ZrO2: 28% too high on 2 values (mark 30%); the change is 98% off. This missed our marks.", "Whether the dopants with which one lab found a high remanent polarisation (Y, La, Sr, Ba, Nd, Sm and Er) favour polar over monoclinic HfO2, at 6.25%, more than those with a low one (Al, Ga, In, Mg, Co and Ni): 42 of 42 pairs go the right way. This met our marks. The order within either group wasn't tested.", "Which way HfO2's phases move with more Y, Sr, Ba, Mg or Ce, against experiment: 5 of 6 go the right way. This met our marks. The wrong one is Mg's.", "Other dopants weren't checked, nor the effects of vacancies or strain.", "VASP's r²SCAN+rVV10 differs by 6% on 23 energies (of 36 meV per formula unit on average).", "In undoped crystals, on 33 energies (of 47 meV per formula unit on average), the differences from the RPA are 6% for r²SCAN+rVV10, 33% for r²SCAN, 13% for PBEsol, 35% for LDA and 50% for HSE06.", "A doped cell's stress-free phases are searched twice, the second time harder. So a lower form may remain.", "Another quasi-random arrangement of the dopants changed 84 energies between phases by 24% on average, and 28 meV per formula unit at most."], "doubts": ["Some of these results are doubtful; see the notes after them."], "energy_over_the_polar_phase_meV_per_formula_unit": {"monoclinic (P2₁/c)": {"r²SCAN+rVV10": -28.4, "r²SCAN": -43.5, "PBEsol": -41.7, "LDA": -30.1, "HSE06": -45.8, "methods_agree_on_the_sign": "yes"}, "antipolar orthorhombic (Pbca)": {"r²SCAN+rVV10": -14.7, "r²SCAN": -7.7, "PBEsol": -10.6, "LDA": -15.9, "HSE06": -0.5, "methods_agree_on_the_sign": "too close to tell"}, "tetragonal (P4₂/nmc)": {"r²SCAN+rVV10": -11.9, "r²SCAN": -11.9, "PBEsol": -12.2, "LDA": -21.5, "HSE06": -12.8, "methods_agree_on_the_sign": "yes"}, "best-oriented polar": {"r²SCAN+rVV10": -13.9, "r²SCAN": -13.5, "PBEsol": -12.4, "LDA": -13.0, "HSE06": -9.9, "methods_agree_on_the_sign": "yes"}}, "lowest_of_these": {"r²SCAN+rVV10": "monoclinic", "r²SCAN": "monoclinic", "PBEsol": "monoclinic", "LDA": "monoclinic", "HSE06": "monoclinic"}, "changes": {"from": "HfO2 with La on 12.5% of the cation sites and compensating vacancies on 3.12% of the O sites, as a (001) film at 0% biaxial strain", "the monoclinic (P2₁/c) phase's energy over that of the polar phase in the film's named orientation, in meV per formula unit": {"r²SCAN+rVV10": -32.5, "r²SCAN": -33.4, "PBEsol": -31.5, "LDA": -33.4, "HSE06": -28.0, "methods_agree_on_the_sign": "yes"}, "the antipolar orthorhombic (Pbca) phase's energy over that of the polar phase in the film's named orientation, in meV per formula unit": {"r²SCAN+rVV10": -13.2, "r²SCAN": -9.5, "PBEsol": -11.1, "LDA": -14.6, "HSE06": -3.2, "methods_agree_on_the_sign": "yes"}, "the best-oriented polar phase's energy over that of the polar phase in the film's named orientation, in meV per formula unit": {"r²SCAN+rVV10": -13.9, "r²SCAN": -13.5, "PBEsol": -12.4, "LDA": -13.0, "HSE06": -9.9, "methods_agree_on_the_sign": "yes"}, "the polar phase's gap, in eV": {"r²SCAN+rVV10": -0.07, "r²SCAN": -0.03, "PBEsol": -0.02, "LDA": -0.02, "HSE06": -0.06, "methods_agree_on_the_sign": "too close to tell"}, "the polar phase's last filled and first empty levels, in eV": {"HSE06": [-0.04, -0.1]}}, "phases": {"polar orthorhombic (Pca2₁)": {"search": "PET-MAD relaxed 25 starts, of which 25 kept this phase, and r²SCAN+rVV10 refined 3.", "r²SCAN+rVV10": {"a_b_c_A": [5.374, 5.196, 5.081], "angles_deg": [89.1, 90.5, 90.0], "volume_per_cation_site_A3": 35.46, "by_element": {"La": {"coordination": 7.1, "bond_A": 2.442, "bader_charge_e": 2.16}, "Hf": {"coordination": 6.3, "bond_A": 2.132, "bader_charge_e": 2.72}, "O": {"coordination": 3.1, "bond_A": 2.146, "bader_charge_e": -1.37}}, "mean_anion_shifts_from_fluorite_A": {"tetragonal_along_a": 0.338, "polar_along_c": 0.197, "antipolar_along_c": 0.217}, "mean_stress_in_the_plane_GPa": 6.6, "rms_shift_from_the_pure_phase_A": 0.3}, "r²SCAN": {"a_b_c_A": [5.395, 5.209, 5.099], "angles_deg": [89.1, 90.8, 90.0]}, "PBEsol": {"a_b_c_A": [5.366, 5.193, 5.078], "angles_deg": [89.1, 90.7, 90.0]}, "LDA": {"a_b_c_A": [5.315, 5.15, 5.031], "angles_deg": [89.1, 90.4, 90.0]}, "gap_eV": {"r²SCAN+rVV10": 4.26, "r²SCAN": 4.33, "PBEsol": 3.81, "LDA": 3.76, "HSE06": 5.39}, "lowest_sites_found": [{"what": "anion vacancy", "bonded_sites": ["Hf", "Hf", "La"], "nearest_dopant_A": 2.1, "nearest_vacancy_A": 6.0}, {"what": "anion vacancy", "bonded_sites": ["Hf", "Hf", "Hf", "Hf"], "nearest_dopant_A": 4.2, "nearest_vacancy_A": 6.0}]}, "monoclinic (P2₁/c)": {"search": "PET-MAD relaxed 21 starts, of which 21 kept this phase, and r²SCAN+rVV10 refined 2.", "r²SCAN+rVV10": {"a_b_c_A": [5.374, 5.196, 5.183], "angles_deg": [89.9, 98.6, 90.0], "volume_per_cation_site_A3": 35.77, "by_element": {"La": {"coordination": 6.5, "bond_A": 2.39, "bader_charge_e": 2.14}, "Hf": {"coordination": 6.4, "bond_A": 2.123, "bader_charge_e": 2.71}, "O": {"coordination": 3.2, "bond_A": 2.136, "bader_charge_e": -1.36}}, "mean_stress_in_the_plane_GPa": 0.2}, "r²SCAN": {"a_b_c_A": [5.395, 5.209, 5.2], "angles_deg": [89.9, 98.7, 90.0]}, "PBEsol": {"a_b_c_A": [5.366, 5.193, 5.188], "angles_deg": [89.9, 99.0, 90.0]}, "LDA": {"a_b_c_A": [5.315, 5.15, 5.144], "angles_deg": [89.9, 99.0, 90.0]}, "gap_eV": {"r²SCAN+rVV10": 4.18, "r²SCAN": 4.22, "PBEsol": 3.69, "LDA": 3.65, "HSE06": 5.28}, "last_filled_and_first_empty_levels'_shifts_from_the_polar_phase_eV": {"HSE06": [0.02, -0.09]}, "lowest_sites_found": [{"what": "anion vacancy", "bonded_sites": ["Hf", "Hf", "La"], "nearest_dopant_A": 2.1, "nearest_vacancy_A": 5.5}, {"what": "anion vacancy", "bonded_sites": ["Hf", "Hf", "Hf"], "nearest_dopant_A": 3.6, "nearest_vacancy_A": 5.5}]}, "antipolar orthorhombic (Pbca)": {"search": "PET-MAD relaxed 18 starts, of which 18 kept this phase, and r²SCAN+rVV10 refined 1.", "r²SCAN+rVV10": {"a_b_c_A": [5.374, 5.196, 4.994], "angles_deg": [89.9, 90.3, 90.0], "volume_per_cation_site_A3": 34.86, "by_element": {"La": {"coordination": 7.0, "bond_A": 2.434, "bader_charge_e": 2.15}, "Hf": {"coordination": 6.5, "bond_A": 2.137, "bader_charge_e": 2.72}, "O": {"coordination": 3.2, "bond_A": 2.148, "bader_charge_e": -1.37}}, "mean_stress_in_the_plane_GPa": 5.4}, "r²SCAN": {"a_b_c_A": [5.395, 5.209, 5.011], "angles_deg": [89.9, 90.4, 90.0]}, "PBEsol": {"a_b_c_A": [5.366, 5.193, 4.996], "angles_deg": [89.9, 90.4, 90.0]}, "LDA": {"a_b_c_A": [5.315, 5.15, 4.951], "angles_deg": [89.9, 90.3, 90.0]}, "gap_eV": {"r²SCAN+rVV10": 4.3, "r²SCAN": 4.31, "PBEsol": 3.8, "LDA": 3.79, "HSE06": 5.4}, "last_filled_and_first_empty_levels'_shifts_from_the_polar_phase_eV": {"HSE06": [0.0, 0.01]}, "lowest_sites_found": [{"what": "anion vacancy", "bonded_sites": ["Hf", "Hf", "La"], "nearest_dopant_A": 2.0, "nearest_vacancy_A": 6.6}, {"what": "anion vacancy", "bonded_sites": ["Hf", "Hf", "La"], "nearest_dopant_A": 2.0, "nearest_vacancy_A": 6.6}]}, "tetragonal (P4₂/nmc)": {"search": "PET-MAD relaxed 18 starts, of which 18 kept this phase, and r²SCAN+rVV10 refined 2.", "r²SCAN+rVV10": {"a_b_c_A": [5.374, 5.196, 5.079], "angles_deg": [89.2, 89.8, 90.0], "volume_per_cation_site_A3": 35.45, "by_element": {"La": {"coordination": 7.2, "bond_A": 2.457, "bader_charge_e": 2.15}, "Hf": {"coordination": 6.2, "bond_A": 2.13, "bader_charge_e": 2.72}, "O": {"coordination": 3.1, "bond_A": 2.147, "bader_charge_e": -1.37}}, "mean_stress_in_the_plane_GPa": 6.3, "rms_shift_from_the_pure_phase_A": 0.38, "share_of_Hf_and_Zr_with_eight_bonds_of_those_that_vacancies_allow": 0.1}, "r²SCAN": {"a_b_c_A": [5.395, 5.209, 5.095], "angles_deg": [89.2, 89.9, 90.0]}, "PBEsol": {"a_b_c_A": [5.366, 5.193, 5.075], "angles_deg": [89.3, 89.7, 90.0]}, "LDA": {"a_b_c_A": [5.315, 5.15, 5.017], "angles_deg": [88.7, 89.5, 90.0]}, "gap_eV": {"r²SCAN+rVV10": 4.55, "r²SCAN": 4.58, "PBEsol": 4.08, "LDA": 3.93, "HSE06": 5.71}, "last_filled_and_first_empty_levels'_shifts_from_the_polar_phase_eV": {"HSE06": [-0.01, 0.3]}, "lowest_sites_found": [{"what": "anion vacancy", "bonded_sites": ["Hf", "Hf", "Hf", "Hf"], "nearest_dopant_A": 4.2, "nearest_vacancy_A": 6.1}, {"what": "anion vacancy", "bonded_sites": ["Hf", "Hf", "Hf", "Hf"], "nearest_dopant_A": 4.2, "nearest_vacancy_A": 6.1}]}, "non-polar orthorhombic (Pbcn)": {"search": "PET-MAD relaxed 2 starts, of which 0 kept this phase, and r²SCAN+rVV10 refined 1.", "not_found": "In r²SCAN+rVV10 it relaxed to a structure nearer to the tetragonal phase. It ended 0.39 Å rms from the pure tetragonal phase, with 2 atoms over 0.7 Å from its sites, and 38% of the way to the polar phase. That end lies at +20.7 meV per formula unit from the polar phase."}, "best-oriented polar": {"search": "PET-MAD relaxed 18 starts, of which 18 kept this phase, and r²SCAN+rVV10 refined 2.", "r²SCAN+rVV10": {"a_b_c_A": [5.374, 5.196, 5.042], "angles_deg": [89.2, 89.8, 90.0], "volume_per_cation_site_A3": 35.19, "by_element": {"La": {"coordination": 7.1, "bond_A": 2.436, "bader_charge_e": 2.16}, "Hf": {"coordination": 6.3, "bond_A": 2.128, "bader_charge_e": 2.72}, "O": {"coordination": 3.1, "bond_A": 2.142, "bader_charge_e": -1.37}}, "mean_stress_in_the_plane_GPa": 4.6}, "r²SCAN": {"a_b_c_A": [5.395, 5.209, 5.057], "angles_deg": [89.1, 89.8, 90.0]}, "PBEsol": {"a_b_c_A": [5.366, 5.193, 5.04], "angles_deg": [89.1, 89.8, 90.0]}, "LDA": {"a_b_c_A": [5.315, 5.15, 4.994], "angles_deg": [89.2, 89.8, 90.0]}, "gap_eV": {"r²SCAN+rVV10": 4.32, "r²SCAN": 4.36, "PBEsol": 3.85, "LDA": 3.81, "HSE06": 5.45}, "last_filled_and_first_empty_levels'_shifts_from_the_polar_phase_eV": {"HSE06": [-0.02, 0.04]}}}, "r²SCAN+rVV10_structure_of_the_polar_phase": {"cell_A": [[10.748, 0.0, 0.0], [0.0, 10.391, 0.0], [-0.093, 0.153, 10.161]], "fractional_positions": {"La": "0.0101 0.0041 0.0066; 0.2430 0.4969 0.2448; 0.4981 0.4859 0.5053; 0.5020 0.7697 0.7480", "Hf": "0.0040 0.0099 0.4947; 0.9699 0.2552 0.2586; 0.9791 0.2490 0.7466; 0.0179 0.5117 0.9984; 0.0166 0.5073 0.5044; 0.9852 0.7371 0.2524; 0.9866 0.7420 0.7437; 0.2267 0.0006 0.2625; 0.2232 0.0076 0.7392; 0.2620 0.2333 0.9793; 0.2586 0.2356 0.4918; 0.2385 0.5158 0.7502; 0.2710 0.7487 0.0011; 0.2627 0.7437 0.5021; 0.5162 0.0167 0.0086; 0.5019 0.0065 0.4910; 0.5151 0.2439 0.2530; 0.4758 0.2300 0.7537; 0.5142 0.5147 0.9862; 0.4865 0.7455 0.2527; 0.7381 0.9991 0.2592; 0.7572 0.9886 0.7688; 0.7627 0.2491 0.9991; 0.7582 0.2519 0.5024; 0.7310 0.5157 0.2440; 0.7593 0.5110 0.7611; 0.7661 0.7407 0.9978; 0.7625 0.7324 0.4929", "O": "0.1693 0.1408 0.1243; 0.1033 0.1434 0.3677; 0.1242 0.1443 0.6150; 0.1217 0.1602 0.8621; 0.0553 0.4015 0.1681; 0.1607 0.3958 0.4406; 0.0738 0.4113 0.6863; 0.1894 0.4139 0.9476; 0.1259 0.6596 0.1153; 0.1058 0.6422 0.3795; 0.1345 0.6459 0.6238; 0.1129 0.6380 0.8668; 0.0694 0.9039 0.2045; 0.1744 0.9137 0.4395; 0.0532 0.9137 0.6724; 0.1816 0.8947 0.9035; 0.4111 0.1633 0.1074; 0.3638 0.0998 0.3670; 0.3768 0.1147 0.6154; 0.3599 0.1007 0.8668; 0.3868 0.3401 0.3617; 0.3323 0.3545 0.6524; 0.4230 0.3543 0.9015; 0.3998 0.6232 0.1179; 0.3603 0.6310 0.3719; 0.3672 0.6161 0.6301; 0.3631 0.6136 0.8794; 0.3179 0.8529 0.1789; 0.4328 0.8417 0.4327; 0.3148 0.8630 0.6610; 0.4265 0.8581 0.9449; 0.6514 0.1385 0.1335; 0.6136 0.1333 0.3923; 0.6111 0.1450 0.8795; 0.5526 0.4074 0.1516; 0.6639 0.3779 0.3784; 0.5966 0.2873 0.6183; 0.6724 0.4017 0.9048; 0.6375 0.6461 0.1222; 0.6185 0.6442 0.3688; 0.6546 0.6071 0.6244; 0.6324 0.6364 0.8782; 0.5655 0.9172 0.1834; 0.6748 0.8956 0.4207; 0.5905 0.9861 0.6670; 0.6655 0.9012 0.9244; 0.8865 0.1338 0.1333; 0.8554 0.1115 0.3798; 0.8707 0.1096 0.6265; 0.8567 0.1283 0.8719; 0.8104 0.3610 0.1607; 0.9136 0.3503 0.4255; 0.8261 0.3551 0.6637; 0.9252 0.3582 0.9120; 0.8848 0.6156 0.1211; 0.8605 0.6033 0.3715; 0.8960 0.6124 0.6243; 0.8744 0.6144 0.8763; 0.8245 0.8554 0.1592; 0.9210 0.8437 0.4215; 0.7999 0.8312 0.6648; 0.8964 0.8546 0.8869"}}, "notes_on_the_results": {"doubts": ["The cell that is listed as the polar phase is strongly distorted, and lies 29% of the way to the tetragonal phase. The other energies count from it.", "The cell that is listed as tetragonal is so only on average. It has distorted with the cell's own period, and only 10% of the Hf and Zr that could have eight bonds keep them. An undistorted tetragonal phase would lie higher."]}, "run_times": ["one phase's search with PET-MAD, and its r²SCAN+rVV10 relaxations in our DFT code, 4 runs (94 atoms): 1,418 to 2,703 s each on 4 vCPUs (AMD EPYC, Intel Xeon).", "one phase's search with PET-MAD, and its r²SCAN+rVV10 relaxations in our DFT code, 6 runs (94 atoms): 1,472 to 4,107 s each on 8 vCPUs (AMD EPYC).", "tighter r²SCAN+rVV10 relaxations of the phases in our DFT code, 6 runs (94 atoms): 61 to 96 s each on 8 vCPUs (AMD EPYC 9755, Intel Xeon).", "one phase's r²SCAN+rVV10 relaxations in our DFT code as a clamped film, with starts and steps from PET-MAD, 6 runs (94 atoms): 219 to 361 s each on 8 vCPUs (AMD EPYC 9755, Intel Xeon).", "r²SCAN+rVV10 single points in our DFT code, with a search for lower electronic states and Bader charges (94 atoms): 1,823 s on 8 vCPUs (AMD EPYC 9755).", "the phases, bands and saddle relaxed again in r²SCAN, in our DFT code, with steps from PET-MAD (94 atoms): 1,525 s on 8 vCPUs (AMD EPYC 9755).", "tighter r²SCAN relaxations of the phases in our DFT code (94 atoms): 442 s on 8 vCPUs (AMD EPYC 9755).", "r²SCAN single points in our DFT code, with a search for lower electronic states (94 atoms): 931 s on 8 vCPUs (AMD EPYC 9755).", "the phases, bands and saddle relaxed again in PBEsol, in our DFT code, with steps from PET-MAD (94 atoms): 1,265 s on 8 vCPUs (AMD EPYC 9755).", "tighter PBEsol relaxations of the phases in our DFT code (94 atoms): 301 s on 8 vCPUs (AMD EPYC 9755).", "PBEsol single points in our DFT code, with a search for lower electronic states (94 atoms): 207 s on 8 vCPUs (AMD EPYC 9755).", "the phases, bands and saddle relaxed again in LDA, in our DFT code, with steps from PET-MAD (94 atoms): 1,539 s on 8 vCPUs (AMD EPYC 9755).", "tighter LDA relaxations of the phases in our DFT code (94 atoms): 279 s on 8 vCPUs (AMD EPYC 9755).", "LDA single points in our DFT code, with a search for lower electronic states (94 atoms): 239 s on 8 vCPUs (AMD EPYC 9755).", "HSE06 single points in our DFT code, with a search for lower electronic states (94 atoms): 67 s on one H100."]}